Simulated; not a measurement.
{"formula": "GaAlP2", "space_group": "P-4m2", "property": "a calculation that gave no result", "of": {"calculation": "a search for hops in a learned potential", "settings": {"ion": "P", "by": "interstitial"}}, "method": {"name": "a search for hops in a learned potential, for the crystal as relaxed in r²SCAN", "program": "UPET 0.3.1, and the DFT code"}, "notes": ["The remaining notes are on the crystal's structure and ground state.", "The gap in r²SCAN is typically 20 to 30% too narrow, by our tests."], "structure": {"cell": {"a": 3.867, "c": 5.464}, "sites": [["Ga", "1a", 0, 0, 0], ["Al", "1c", 0.5, 0.5, 0.5], ["P", "2g", 0, 0.5, 0.2501]], "relaxed_in": "r²SCAN", "starting_structure": "a calculated one from the Materials Project"}, "ground_state": {"method": "r²SCAN", "program": "dft", "energy_above_hull_meV_per_atom": 4, "magnetic_order": "none"}, "notes_on_the_results": {"notes": ["No barrier is given for interstitial P, since the learned potential PET-MAD lets the extra P bond to another, as a neutral atom would and an ion wouldn't, so it may have missed the ion's own hops. So DFT had no sound path to calculate. The search ran in the learned potential PET-MAD, in a supercell of 64 atoms that repeats every 10.9 Å, with the crystal's lattice held. The interstitial and its saddles were then relaxed again in a cell of 320 atoms (20.5 Å), whose energies are given. The potential has no notion of charge. The interstitial can rest in several forms. Form A is a pair of P atoms 2.13 Å apart that share one P site. Form B, which is 0.14 eV higher, is at (0.31, 0.10, 0.11), with 1 Ga at 2.21 Å and 2 Al at 2.86 to 3.13 Å. Form C, which is 0.13 eV higher, is at (0.20, 0.00, 0.21), with 1 Ga at 2.21 Å and 2 Al at 2.83 Å. Form D, which is 0.37 eV higher, is a pair of P atoms 2.11 Å apart that share one P site. Energies are counted from the interstitial's lowest form. The interstitial's lowest hops are one from form A to form C, in which 2 atoms move together, by 1.28 and 1.12 Å, with its saddle at 0.56 eV; one from form A to form B, in which 2 atoms move together, by 1.71 and 1.12 Å, at 0.57 eV; one from form B to form D, in which 2 atoms move together, by 1.35 and 1.14 Å, at 0.58 eV; one from form A to form D, of 1.56 Å along ⟨111⟩, at 0.59 eV; one from form D to form D, of 1.61 Å along a, at 0.62 eV. Of 40 candidate hops, 22 were followed to a saddle, and 13 of those proved to be several hops in a row. As the potential relaxes them, without DFT, the hops that it followed to a saddle cross the crystal along a, or along a like direction in a separate row at 0.56 eV. That figure doesn't count as a value. Every barrier, place, length and energy here, but the perfect crystal's, comes from structures that the learned potential relaxed and DFT didn't. In the supercell the potential has 0.55 eV for the saddle that limits its own easiest path, and on the same structures, with no atom moved, a second potential, PET-OMat, has 0.28 eV."]}, "run_times": {"this_calculation": ["The learned potential PET-MAD, relaxations and nudged elastic bands for an interstitial's hops, then single points of the smaller cell in PET-OMat (65 atoms, at least 22 paths, minima and saddles relaxed again with 321 atoms): 54 min on 16 vCPUs (AMD EPYC)."]}}